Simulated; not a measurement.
{"formula": "ScTiCu4", "space_group": "P4/mmm", "property": "relaxed structure and formation energy", "method": {"name": "r²SCAN", "program": "dft", "known_error": "On alloys and other crystals with few anions or none in our tests, it missed measured formation enthalpies by 0.05 eV per atom and volumes by 1.5% on average. Its competing phases and elements may have used any of our builds. Put on one zero, their energies agreed within 0.13 meV per atom in nine of ten, but about one magnetic run in fifty ended in another state."}, "notes": ["A learned potential took the relaxation's first steps, and DFT finished it. No distortion of lower symmetry was looked for, except any that an order of spins or orbitals brings, so the crystal may be unstable against one.", "The hull is built from a list of measured and predicted phases of these elements, in the same method. Most of those were relaxed by a learned potential and then loosely by DFT, which in a few left the potential's cell as it was.", "In our tests the cohesive energies of 22 transition metals missed by 0.4 eV per atom on average, and a compound carries its elements' errors in proportion.", "The states at the Fermi level are averaged over about 0.1 eV.", "A label such as Cu1 counts that element's sites, in the structure's order.", "The formation energy is relative to hcp Sc (ferromagnetic in r²SCAN, unlike the real metal; the moments lower that metal by about 40 meV per Sc atom), ω-Ti (lower in r²SCAN than its usual form) and fcc Cu.", "Our list of phases has no other structure of this formula, so none was compared.", "r²SCAN can give a metal moments that are too large, or that the real one lacks, and can choose the wrong order."], "caution": "Some of these results are doubtful; see the notes after them.", "structure": {"cell": {"a": 3.196, "c": 8.204}, "sites": [["Sc", "1a", 0, 0, 0], ["Ti", "1d", 0.5, 0.5, 0.5], ["Cu", "2g", 0, 0, 0.3347], ["Cu", "2h", 0.5, 0.5, 0.184]], "relaxed_in": "r²SCAN", "before_relaxation": {"source": "a calculated one from the Alexandria database", "space_group": "P4/mmm", "cell": {"a": 3.227, "c": 8.278}, "sites": [["Sc", "1a", 0, 0, 0], ["Ti", "1d", 0.5, 0.5, 0.5], ["Cu", "2g", 0, 0, 0.3357], ["Cu", "2h", 0.5, 0.5, 0.1826]]}}, "values": {"formation_energy_eV_per_atom": -0.183, "energy_above_hull_meV_per_atom": 15, "cohesive_energy_eV_per_atom": 4.23, "band_gap_eV": 0.0, "states_at_fermi_level_per_eV_per_atom": 0.26, "unenhanced_sommerfeld_coefficient_mJ_per_K2_per_mol_of_atoms": 0.61, "density_g_per_cm3": 6.88, "volume_Å3_per_atom": 13.96, "magnetic_order": "antiferromagnetic", "kind_of_order_is_decided_in_this_method": false, "net_moment_μB_per_formula_unit": 0.0, "dimensions_of_bonding": 3, "is_polar": false, "nearest_neighbours_Å": {"Cu–Cu": 2.58, "Ti–Cu": 2.59, "Sc–Cu": 2.72}, "neighbours": {"Sc": "10 Cu (8 at 2.72 and 2 at 2.75 Å) and 4 Sc at 3.20 Å", "Ti": "10 Cu (2 at 2.59 and 8 at 2.64 Å) and 4 Ti at 3.20 Å", "Cu1": "5 Cu (4 at 2.58 and 1 at 2.71 Å), 4 Ti at 2.64 Å and 1 Sc at 2.75 Å", "Cu2": "5 Cu (4 at 2.58 and 1 at 3.02 Å), 1 Ti at 2.59 Å and 4 Sc at 2.72 Å"}, "lowest_mixture_of_other_formulas": [{"formula": "Sc2Cu7", "space_group": "C2/m", "share_of_atoms": 0.5, "formation_energy_eV_per_atom": -0.219, "structure_is_from": "our own calculations"}, {"formula": "TiCu", "space_group": "P4/nmm", "share_of_atoms": 0.333, "formation_energy_eV_per_atom": -0.143, "structure_is_from": "the Materials Project"}, {"formula": "ScCu2", "space_group": "I4/mmm", "share_of_atoms": 0.167, "formation_energy_eV_per_atom": -0.245, "structure_is_from": "the Materials Project"}], "energy_above_that_mixture_meV_per_atom": 15}, "notes_on_the_results": {"notes": ["The relaxed crystal is itself among the listed phases, one from Alexandria.", "The magnetic order is undecided, since the lowest states are too close to rank with confidence.", "Its electrons could fill whole bands, but these overlap the next by at least 1.93 eV."]}, "run_times": {"relaxation_and_ground_state": ["The learned potential PET-MAD, first guess at the structure, which DFT may not use (6 atoms): 12 s on 4 vCPUs (AMD EPYC).", "r²SCAN single point, 6 runs: from 7 s (6 atoms, 576 k-points, light settings) to 24 s (12 atoms, 288 k-points, spin-polarised, light settings) on 4 vCPUs (AMD EPYC), summing to 79 s.", "r²SCAN single point, 4 runs (spin-polarised): from 12 s (12 atoms, 288 k-points, light settings) to 32 s (24 atoms, 180 k-points, light settings) on 16 vCPUs (AMD EPYC), summing to 68 s.", "r²SCAN relaxation (6 atoms, 432 k-points, spin-polarised, 5 steps): 9 s on 16 vCPUs (AMD EPYC).", "r²SCAN single point, 2 runs (12 atoms, 288 k-points, spin-polarised, light settings): 55 to 56 s each on 4 vCPUs (AMD EPYC).", "r²SCAN single point with band energies (12 atoms, 484 k-points, bands at 162 k-points, spin-polarised): 23 s on 16 vCPUs (AMD EPYC).", "Together these used 40 vCPU-minutes."]}}